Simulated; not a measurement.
{"formula": "Cs2TeBr6", "space_group": "Fm-3m", "property": "relaxed structure and ground state", "method": {"name": "PBE0", "program": "dft", "in_general": "The crystal is relaxed with density functional theory in a plane-wave PAW code, using PBE0, a hybrid functional with a quarter of exact exchange, with spin. DFT starts from a learned potential's guess (PET-MAD or PET-OMat) where that lies near the starting structure, and from the starting structure too where the guess goes far. A few collinear magnetic orders are tried wherever a moment survives, and the relaxation keeps the starting symmetry unless such an order lowers it. All this is at 0 K, for perfectly ordered crystals, without zero-point energy, spin–orbit coupling, a Hubbard U or long-range dispersion forces. Here r²SCAN relaxes each crystal first and searches its magnetic orders. PBE0 then relaxes it again on a coarser k-mesh, and its energy is corrected to the usual mesh by the change that r²SCAN shows between the two. In HSE06, where we tested it, that leaves an error of about 2 meV per atom in an insulator, and up to 20 in a metal. Where both functionals give a crystal no moments and a gap of over 0.15 eV, and r²SCAN shows that the coarser mesh displaces its structure, that is corrected in the same way."}, "values": {"volume_Å3_per_atom": 39.16, "density_g_per_cm3": 4.11, "formation_energy_eV_per_atom": -1.173, "band_gap_eV": 3.45, "least_direct_gap_eV": 3.66, "magnetic_order": "none"}, "structure": {"cell": {"a": 11.212}, "sites": [["Cs", "8c", 0.25, 0.25, 0.25], ["Te", "4a", 0, 0, 0], ["Br", "24e", 0.2414, 0, 0]], "relaxed_in": "PBE0", "starting_structure": "a measured one from the Crystallography Open Database", "before_relaxation": {"space_group": "Fm-3m", "cell": {"a": 10.873}, "sites": [["Cs", "8c", 0.25, 0.25, 0.25], ["Te", "4a", 0, 0, 0], ["Br", "24e", 0.2486, 0, 0]]}}, "measured": ["Measured at an unlisted temperature: a = 10.873 Å (Zeitschrift für Naturforschung B 42, 1273, 1987; COD 7222860). The relaxed volume is 9.7% larger. In the measured cell, the relaxed fractional coordinates put every atom within 0.08 Å of its measured place."], "notes_on_the_results": {"notes": ["Relaxed Cs₂TeBr₆: space group Fm-3m, 9 atoms in the primitive cell, 39.16 Å³ per atom, 4.11 g/cm³", "Neighbours: Cs has 12 Br at 3.97 Å [CsBr₁₂ cuboctahedron]. Te has 6 Br at 2.71 Å [TeBr₆ octahedron]. Br has 1 Te at 2.71 Å and 4 Cs at 3.97 Å.", "Formation energy: −1.173 eV per atom, from bcc Cs (space group Im-3m), trigonal Te (space group P3_121) and solid Br₂ (space group Cmce).", "Magnetism: no moments.", "r²SCAN had relaxed the crystal to 37.71 Å³ per atom.", "Band gap (PBE0): 3.45 eV, indirect, from W to L. The least direct gap is 3.66 eV, at L. On this structure r²SCAN's gap is 2.38 eV, and its least direct gap is 2.58 eV."]}, "run_times": {"this_calculation": ["r²SCAN single point, 3 runs (9 atoms): from 9 s (16 k-points) to 12 s (5×5×5 k-mesh) on 4 vCPUs (Intel Xeon), summing to 33 s.", "r²SCAN relaxation, 2 runs (9 atoms): 19 s (5×5×5 k-mesh, 2 steps) and 27 s (3×3×3 k-mesh, 4 steps) on 4 vCPUs (Intel Xeon).", "PBE0 relaxation (9 atoms, 16 k-points, 5 steps): 41 s on 16 vCPUs (AMD EPYC).", "r²SCAN single point with band energies, 2 runs (9 atoms, 3×3×3 k-mesh): 11 s (bands at 13 k-points) and 13 s (bands at 22 k-points) on 4 vCPUs (Intel Xeon).", "PBE0 single point with band energies (9 atoms, 3×3×3 k-mesh, bands at 2 k-points): 22 s on 16 vCPUs (AMD EPYC).", "Together these used 24 vCPU-minutes."]}}